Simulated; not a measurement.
{"material": "amorphous Nb₆₃La₃₇ oxide", "family": "optical oxide films and glasses", "design": {"base": "La", "second": "Nb", "second_percent": 63, "third": null, "third_percent": 0, "fourth": null, "fourth_percent": 0}, "nominal_atomic_percent": {"La": 11.82, "Nb": 20.13, "O": 68.05}, "method": "One cell of this glass, which learned potentials quenched from the melt and DFT then relaxed. One cell's values scatter about the glass's. Springs kept the hot anions from pairing. So fast a quench leaves more disorder than a real glass has, and the composition may really crystallise or unmix. VASP then calculated the cells in r²SCAN+rVV10 at one k-point, without spin. A cell counts as relaxed if no force is over 0.15 eV/Å. A learned potential proposes how the ions follow a strain or a field, and directions in which it slides are pinned. That can leave one cell's modulus a fifth too high. The moduli are Voigt's averages, an upper bound. Neighbours are counted within 1.32 times the cation's usual distance to its three nearest anions, and their means are over the cations. The mean bond length averages each kind of bond's median. The formation energy is from the elements' crystals and molecules, whose runs had their own cutoff and k-meshes, with no correction. The electrons' responses are plain r²SCAN's. The spectrum is of independent electrons on a finer mesh, with the empty bands raised by HSE06's shift. Tauc's line is fitted where α is 30,000 to 200,000 per cm, and no gap is given where it ends well below the cells' lowest transitions. The index is at 633 nm, from ε∞ in a finite field, with that spectrum's dispersion.", "check_against_measurements": {"summary": "Against measurements on dense films and bulk glasses of oxides and oxynitrides, this method's mean error, and its root-mean-square error in a change, were: density 1% low and 5% (45 cases); Young's modulus 18% low and 21% (29 cases); index 1% high and 3% (34 cases); dielectric constant κ 3% low and 37% (76 cases); Tauc gap 13% low and 23% (31 cases, and 1 with no value). Over amorphous materials of all sorts, they were 1% high and 2% for 50 bond lengths, and 1% high and 13% for 53 coordination numbers. No formation energy or thermal conductivity was compared.", "properties": {"density": {"bar": "met", "least_change_taken_as_resolved": "12%"}, "Young's modulus": {"bar": "missed, with an error in a change of 21% (23% among films), against a bar of 11% and 64% for predicting no change", "least_change_taken_as_resolved": "26%"}, "refractive index": {"bar": "missed, with an error in a change of 4.1% among films, against a bar of 3.5% and 19% for predicting no change", "least_change_taken_as_resolved": "7%"}, "dielectric constant κ": {"bar": "missed, with an error in a change of 37% (45% among films), against a bar of 15% and 90% for predicting no change", "least_change_taken_as_resolved": "57%"}, "Tauc gap": {"bar": "missed, with an error in a change of 23%, against a bar of 9% and 39% for predicting no change", "least_change_taken_as_resolved": "26%"}, "mean bond length": {"bar": "missed, with an error in a change of 2.7% among films, against a bar of 2% and 22% for predicting no change", "least_change_taken_as_resolved": "4%"}, "mean coordination number": {"bar": "missed, with an error in a change of 13% (15% among films), against a bar of 10% and 69% for predicting no change", "least_change_taken_as_resolved": "17%"}}}, "known_limit": "In the comparison with measurements, five of nine films with much La or Zr had a calculated κ of 1.6 to 1.8 times the measured one, though two of LaLuO₃ had a third too little. So a rise in κ that comes from adding either may not be real.", "atoms_in_the_cell": {"La": 12, "Nb": 20, "O": 68}, "density_g_per_cm3": 5.049, "youngs_modulus_gpa": 60.933, "mean_coordination": 6.312, "mean_bond_length_angstrom": 2.222, "formation_energy_ev_per_atom": -3.21, "static_dielectric_constant": 20.443, "refractive_index": 2.068, "tauc_gap_ev": 4.543, "bulk_modulus_gpa": 53.463, "shear_modulus_gpa": 23.256, "electronic_dielectric_constant": 4.105, "hse06_gap_between_levels_at_gamma_ev": 4.439, "failures": [], "structure_from_the_learned_potential": {"cubic_cell_side_angstrom": 11.624, "positions_angstrom": {"La": [[8.728, 11.199, 5.096], [2.283, 7.001, 2.956], [8.511, 7.4, 7.528], [6.596, 9.952, 11.185], [0.423, 7.651, 8.826], [5.458, 1.645, 6.201], [1.488, 1.364, 0.104], [6.306, 0.851, 2.448], [2.672, 10.787, 8.836], [8.016, 3.642, 0.129], [8.349, 3.635, 4.592], [10.836, 2.778, 8.692]], "Nb": [[1.516, 1.48, 6.195], [0.16, 3.163, 3.398], [5.934, 6.101, 2.874], [11.39, 6.098, 5.369], [2.601, 10.702, 3.225], [10.882, 9.539, 1.783], [9.684, 1.409, 1.998], [10.512, 5.514, 1.703], [7.588, 3.775, 8.006], [9.08, 7.528, 11.286], [1.468, 5.162, 11.19], [9.93, 11.317, 10.769], [10.747, 10.886, 7.661], [9.039, 7.417, 3.537], [5.73, 9.271, 3.537], [0.817, 9.587, 5.375], [5.267, 1.593, 10.184], [5.955, 10.308, 7.794], [4.528, 3.98, 1.179], [2.71, 8.848, 11.593]], "O": [[1.681, 5.788, 9.53], [6.074, 2.278, 8.599], [0.532, 10.06, 3.169], [8.336, 11.214, 9.94], [6.944, 11.523, 6.834], [9.155, 1.378, 0.157], [3.18, 1.783, 6.804], [6.382, 10.053, 1.991], [9.778, 7.531, 9.555], [4.684, 2.591, 2.276], [6.074, 0.695, 0.015], [10.118, 2.075, 3.886], [11.261, 0.98, 10.219], [4.503, 8.972, 11.368], [10.856, 11.324, 1.049], [6.892, 9.513, 4.91], [8.726, 0.008, 2.707], [8.584, 3.164, 9.545], [10.97, 6.24, 7.196], [1.523, 5.975, 5.098], [7.093, 1.381, 4.581], [11.124, 11.075, 5.636], [9.796, 0.795, 7.62], [6.623, 3.509, 6.34], [8.779, 5.593, 2.771], [7.35, 5.542, 8.37], [5.324, 11.212, 9.357], [9.389, 9.547, 0.105], [4.738, 7.617, 3.504], [10.769, 4.406, 4.627], [9.457, 9.646, 7.083], [5.494, 3.265, 11.194], [2.351, 8.868, 4.579], [2.588, 0.462, 2.113], [11.028, 6.682, 3.336], [1.521, 2.482, 4.375], [10.971, 10.154, 9.446], [2.001, 11.42, 4.983], [6.767, 8.771, 8.365], [3.453, 1.436, 10.105], [9.83, 7.634, 1.525], [0.536, 8.792, 0.782], [0.945, 0.408, 7.725], [0.987, 9.484, 7.284], [7.167, 7.656, 2.934], [9.134, 3.71, 6.997], [7.969, 2.483, 2.207], [2.495, 6.878, 0.486], [9.125, 5.661, 0.101], [2.243, 10.727, 11.195], [0.091, 1.865, 1.983], [2.902, 9.229, 2.014], [4.544, 10.772, 3.806], [11.564, 6.123, 0.157], [6.245, 5.084, 1.276], [0.6, 3.559, 10.712], [7.324, 7.719, 11.14], [6.375, 5.083, 4.222], [11.349, 8.122, 5.307], [8.974, 6.739, 5.256], [10.104, 3.709, 1.586], [4.085, 5.382, 2.484], [0.733, 4.702, 2.34], [9.586, 9.225, 3.447], [2.849, 3.898, 0.37], [0.501, 2.877, 6.789], [4.292, 10.155, 7.087], [2.284, 8.615, 9.725]]}}, "structure_relaxed_by_dft": {"cubic_cell_side_angstrom": 11.49, "positions_angstrom": {"La": [[8.304, 10.957, 4.914], [2.255, 6.816, 3.074], [8.526, 7.381, 7.713], [6.533, 9.602, 10.857], [0.998, 7.4, 7.868], [5.232, 1.551, 6.023], [1.952, 1.295, 0.537], [5.992, 0.747, 2.255], [2.11, 10.874, 8.962], [8.04, 3.703, 0.022], [8.125, 3.438, 4.384], [10.834, 2.801, 8.831]], "Nb": [[1.542, 1.984, 6.3], [0.053, 3.183, 3.279], [5.843, 5.802, 2.645], [10.913, 5.966, 5.355], [2.756, 10.593, 3.742], [10.948, 9.449, 1.965], [9.476, 1.304, 1.902], [10.192, 5.637, 1.866], [7.546, 3.554, 7.744], [9.75, 7.546, 10.965], [1.231, 5.273, 11.054], [10.283, 11.239, 10.68], [10.472, 10.897, 7.602], [8.541, 7.673, 3.521], [5.328, 8.885, 3.067], [0.219, 9.581, 5.129], [5.295, 1.456, 9.908], [5.371, 9.851, 7.615], [4.388, 3.985, 0.657], [2.663, 8.611, 11.485]], "O": [[1.579, 5.684, 9.345], [6.172, 1.982, 8.289], [0.631, 10.49, 3.328], [8.568, 10.7, 10.53], [6.29, 10.954, 6.425], [9.507, 1.567, 11.488], [3.194, 2.09, 7.028], [5.985, 9.94, 1.677], [10.51, 7.331, 9.296], [4.389, 2.452, 1.571], [6.165, 0.657, 11.33], [9.948, 1.899, 3.723], [0.422, 0.955, 10.31], [4.439, 8.568, 11.172], [10.774, 11.234, 1.184], [7.231, 8.978, 4.218], [8.479, 11.325, 2.461], [8.519, 3.216, 9.39], [10.536, 5.848, 7.147], [1.249, 6.032, 5.273], [6.874, 1.288, 4.379], [10.627, 11.202, 5.617], [9.696, 0.694, 8.697], [6.457, 3.406, 6.146], [8.359, 5.782, 2.843], [7.446, 5.371, 7.957], [5.283, 10.943, 9.152], [10.628, 9.245, 11.422], [4.72, 7.098, 3.706], [10.427, 4.305, 4.512], [9.04, 9.782, 7.176], [5.47, 3.267, 10.633], [1.948, 8.845, 4.637], [3.088, 0.287, 2.409], [10.691, 6.757, 3.397], [1.415, 2.628, 4.4], [11.193, 10.168, 9.223], [2.344, 0.161, 5.189], [6.347, 8.418, 8.171], [3.465, 1.282, 10.022], [9.441, 8.038, 1.667], [0.986, 8.521, 1.677], [0.619, 0.862, 7.54], [0.733, 9.786, 7.015], [6.761, 7.543, 2.34], [9.026, 3.118, 6.748], [7.768, 2.304, 1.948], [2.413, 6.695, 0.513], [9.014, 5.832, 0.236], [2.266, 10.488, 11.41], [0.141, 1.992, 1.857], [3.5, 8.94, 2.367], [4.739, 10.373, 4.16], [11.333, 6.45, 0.427], [6.117, 5.009, 0.897], [11.419, 3.993, 10.799], [8.104, 7.913, 10.255], [6.122, 4.495, 3.803], [11.05, 7.972, 5.801], [8.772, 6.862, 5.201], [9.816, 3.818, 1.875], [3.993, 5.216, 2.132], [0.645, 4.797, 2.369], [9.978, 9.245, 3.794], [2.622, 3.898, 11.467], [0.716, 3.44, 6.971], [3.582, 9.616, 7.357], [2.042, 8.498, 9.714]]}}, "run_times": ["melt and quench on the learned potential PET-MAD-S 1.6 (with VASP's single points, to correct its pressure), 6 runs (100 to 101 atoms): 5,228 to 6,648 s each on 4 vCPUs (AMD EPYC).", "r²SCAN+rVV10 relaxation in VASP, 6 runs (100 to 101 atoms): 658 to 4,315 s each on 16 vCPUs (AMD EPYC, Intel Xeon).", "r²SCAN response to a field in VASP, 4 runs (100 atoms): 2,566 to 4,754 s each on 16 vCPUs (AMD EPYC, Intel Xeon).", "r²SCAN+rVV10 force constants in VASP, 4 runs (100 atoms): 746 to 1,224 s each on 16 vCPUs (AMD EPYC, Intel Xeon).", "r²SCAN+rVV10 elastic constants in VASP, 6 runs (100 to 101 atoms): 1,189 to 2,476 s each on 16 vCPUs (AMD EPYC, Intel Xeon).", "HSE06 levels in VASP, 4 runs (100 atoms): 353 to 667 s each on 16 vCPUs (AMD EPYC, Intel Xeon).", "r²SCAN optical spectrum in VASP, 4 runs (100 atoms): 784 to 1,145 s each on 16 vCPUs (AMD EPYC, Intel Xeon).", "r²SCAN response to a field in VASP (again, by damped steps, as the Born charges had missed their sum rule) (100 atoms): 6,274 s on 16 vCPUs (AMD EPYC)."]}